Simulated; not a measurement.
{"formula": "Sc5MgIn3", "space_group": "P6_3/mcm", "property": "Bader charges", "method": {"name": "r²SCAN, with Bader's analysis of the density", "program": "our DFT code", "known_error": "In our tests on over 100 crystals, our DFT code's and VASP's mean charges of an element differed by 0.01 e in the median, and by about 0.3 e at most, in perchlorates, where our DFT code's match a calculation with all the electrons."}, "notes": ["Sites are numbered by element in the order of the structure's list, and are given only where an element's atoms differ by 0.05 e or more.", "A Bader charge is not an oxidation state: in a salt it's usually smaller, and in an alloy it also counts how the atoms share the space.", "Our own script averages the atoms' charges, and gives any maximum of the density on a bond between two like atoms of a non-metal or metalloid to those atoms.", "Electrons between the atoms, as in an electride, count as an atom's unless the density has a maximum there."], "caution": "Some of these results are doubtful; see the notes after them.", "values": {"mean_charges_e": {"Sc": 1.27, "Mg": null, "In": -2.46}, "charges_of_unlike_sites_e": {"Sc1": 1.24, "Sc2": 1.3}, "mean_basin_volumes_Å3": {"Sc": 14.2, "Mg": 10.4, "In": 40.8}, "electrons_outside_the_atoms_per_formula_unit": null}, "structure": {"cell": {"a": 8.724, "c": 6.214}, "sites": [["Sc", "4d", "1/3", "2/3", 0], ["Sc", "6g", 0.317, 0, 0.25], ["Mg", "2b", 0, 0, 0], ["In", "6g", 0.6515, 0, 0.25]], "relaxed_in": "r²SCAN", "starting_structure": "a calculated one from the Open Quantum Materials Database"}, "ground_state": {"method": "r²SCAN", "program": "our DFT code", "energy_above_hull_meV_per_atom": 0, "magnetic_order": "antiferromagnetic", "kind_of_order_is_decided_in_this_method": false}, "notes_on_the_results": {"notes": ["The density has maxima away from the nuclei, whose 0.11 electrons per formula unit belong to no atom.", "Some are so faint that a small change of the density could remove them. Mg has +1.14 e with them and about +1.03 without, so its charge is not settled.", "The remaining notes are on the crystal's structure and ground state.", "The magnetic order is undecided, since the lowest states are too close to rank with confidence. DFT often gives a metal weak moments that the real one lacks, so this one's may not be real.", "In its magnetic order, a distortion strains the crystal by up to 0.3% and shifts atoms by up to 0.02 Å, which is averaged out in the structure that is given."]}, "run_times": {"this_property": ["Our DFT code, r²SCAN single point with Bader charges (36 atoms, 144 k-points, spin-polarised): 3.2 min on 16 vCPUs (AMD EPYC)."]}}